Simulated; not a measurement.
{"formula": "C15H10F5NO", "space_group": "Cc", "property": "relaxed structure and formation energy", "method": {"name": "r²SCAN+rVV10", "program": "dft", "known_error": "On molecular and organic crystals with hydrogen in our tests, none with a Hubbard U, it put 14 formation energies 0.1 eV per atom below their measured enthalpies, and made volumes 5% too small, on average. Its competing phases and elements may have used any of our builds. Put on one zero, their energies agreed within 0.13 meV per atom in nine of ten, but about one magnetic run in fifty ended in another state."}, "notes": ["The hull is built from a list of measured and predicted phases of these elements, in the same method. Most of those were relaxed by a learned potential and then loosely by DFT, which in a few left the potential's cell as it was.", "The formation energy leaves out zero-point energy, which matters with so much hydrogen, and in our tests those of compounds rich in N–H bonds lay 0.06 to 0.19 eV per atom below their measured enthalpies.", "The cohesive energy is relative to free atoms, and not to free molecules.", "An organic compound can lie far above the hull and still keep, since its bonds change only over high barriers.", "The groups are judged by their atoms' distances, and leave out bonds to metals.", "A label such as C1 counts that element's sites, in the structure's order.", "The formation energy is relative to graphite, H₂ molecules, O₂ molecules, N₂ molecules and F₂ molecules.", "Our list of phases has no other structure of this formula, so none was compared.", "In a crystal of molecules, the gap in r²SCAN+rVV10 was typically 35 to 45% narrower than by G₀W₀ in our tests."], "values": {"formation_energy_eV_per_atom": -0.394, "energy_above_hull_meV_per_atom": 331, "cohesive_energy_eV_per_atom": 5.12, "band_gap_eV": 3.86, "gap_is_direct": false, "least_direct_gap_eV": 3.88, "density_g_per_cm3": 1.64, "volume_Å3_per_atom": 9.97, "magnetic_order": "none", "covalent_groups_of_non_metals_per_formula_unit": {"C15H10F5NO": 1}, "dimensions_of_bonding": 0, "is_polar": true, "nearest_neighbours_Å": {"H–N": 1.02, "C–H": 1.08, "C–O": 1.23, "C–F": 1.33, "C–C": 1.38}, "neighbours": {"C1": "1 O at 1.23 Å, 1 N at 1.35 Å and 1 C at 1.50 Å", "C2 and C9": "3 H at 1.09 Å and 1 C at 1.50 Å", "C3, C8 and C14": "3 C at 1.39 to 1.50 Å", "C4": "2 C at 1.40 Å and 1 N at 1.42 Å", "C5, C6, C10, C11 and C15": "1 F at 1.33 to 1.34 Å and 2 C at 1.38 to 1.39 Å", "C7, C12 and C13": "1 H at 1.08 Å and 2 C at 1.39 Å (C–C–C 120 to 121°)", "H1, H2, H4, H5, H6, H7, H8, H9 and H10": "1 C at 1.08 to 1.09 Å", "H3": "1 N at 1.02 Å, facing 1 O at 1.92 Å (N–H···O 171°)", "O": "1 C at 1.23 Å", "N": "1 H at 1.02 Å and 2 C at 1.35 and 1.42 Å (C–N–C 123°)", "F1, F2, F3, F4 and F5": "1 C at 1.33 to 1.34 Å"}, "lowest_mixture_of_other_formulas": [{"formula": "C", "share_of_atoms": 0.469}, {"formula": "NH4(HF)3F", "space_group": "R3c", "share_of_atoms": 0.375, "formation_energy_eV_per_atom": -1.365, "structure_is_from": "the Materials Project"}, {"formula": "(H3O)F", "space_group": "Pnma", "share_of_atoms": 0.156, "formation_energy_eV_per_atom": -1.363, "structure_is_from": "the Materials Project"}], "energy_above_that_mixture_meV_per_atom": 331}, "structure": {"cell": {"a": 12.791, "b": 10.776, "c": 9.611, "beta": 105.52}, "sites": [["C", "4a", 0, 0.0175, 0], ["C", "4a", 0.0754, 0.2962, 0.0525], ["C", "4a", 0.1766, 0.2236, 0.0598], ["C", "4a", 0.1739, 0.1066, 0.9956], ["C", "4a", 0.2084, 0.4296, 0.8137], ["C", "4a", 0.2226, 0.3156, 0.7539], ["C", "4a", 0.278, 0.2731, 0.1281], ["C", "4a", 0.2686, 0.0422, 0.993], ["C", "4a", 0.2624, 0.0783, 0.4139], ["C", "4a", 0.2983, 0.4945, 0.8925], ["C", "4a", 0.3259, 0.2677, 0.7726], ["C", "4a", 0.3728, 0.2091, 0.1322], ["C", "4a", 0.368, 0.0949, 0.0638], ["C", "4a", 0.4028, 0.4498, 0.9099], ["C", "4a", 0.4144, 0.3354, 0.8495], ["H", "4a", 0.0395, 0.2696, 0.1392], ["H", "4a", 0.0141, 0.2807, 0.9505], ["H", "4a", 0.0587, 0.0196, 0.8237], ["H", "4a", 0.0935, 0.3952, 0.0628], ["H", "4a", 0.2104, 0.1452, 0.4487], ["H", "4a", 0.2282, 0.0653, 0.2977], ["H", "4a", 0.2823, 0.3648, 0.1759], ["H", "4a", 0.3427, 0.1189, 0.4305], ["H", "4a", 0.4506, 0.2499, 0.1856], ["H", "4a", 0.442, 0.0456, 0.0643], ["O", "4a", 0.0093, 0.0385, 0.1284], ["N", "4a", 0.0724, 0.0503, 0.9276], ["F", "4a", 0.0125, 0.2153, 0.3705], ["F", "4a", 0.1086, 0.4741, 0.7975], ["F", "4a", 0.1368, 0.2507, 0.6814], ["F", "4a", 0.2824, 0.3969, 0.4509], ["F", "4a", 0.3395, 0.1564, 0.7207]], "relaxed_in": "r²SCAN+rVV10", "before_relaxation": {"source": "a measured one from the Crystallography Open Database", "space_group": "Cc", "cell": {"a": 12.822, "b": 11.499, "c": 9.804, "beta": 103.84}, "sites": [["C", "4a", 0, 0.0028, 0], ["C", "4a", 0.0561, 0.2775, 0.0498], ["C", "4a", 0.1606, 0.2147, 0.0575], ["C", "4a", 0.164, 0.1062, 0.9947], ["C", "4a", 0.2116, 0.4301, 0.8174], ["C", "4a", 0.2237, 0.3255, 0.7589], ["C", "4a", 0.2586, 0.2643, 0.1247], ["C", "4a", 0.261, 0.0509, 0.9935], ["C", "4a", 0.2619, 0.0636, 0.4188], ["C", "4a", 0.3004, 0.4882, 0.893], ["C", "4a", 0.3234, 0.2758, 0.7749], ["C", "4a", 0.3547, 0.2102, 0.1285], ["C", "4a", 0.3558, 0.1053, 0.063], ["C", "4a", 0.4027, 0.4429, 0.9111], ["C", "4a", 0.4117, 0.3361, 0.8515], ["H", "4a", 0.0144, 0.2352, 0.1025], ["H", "4a", 0.0167, 0.2831, 0.9535], ["H", "4a", 0.0473, 0.0478, 0.8334], ["H", "4a", 0.0706, 0.3542, 0.0884], ["H", "4a", 0.22, 0.1195, 0.4553], ["H", "4a", 0.2318, 0.0533, 0.32], ["H", "4a", 0.2583, 0.3386, 0.1693], ["H", "4a", 0.3345, 0.091, 0.4334], ["H", "4a", 0.4206, 0.2464, 0.1768], ["H", "4a", 0.4231, 0.0676, 0.0658], ["O", "4a", 0.0124, 0.0083, 0.1271], ["N", "4a", 0.0662, 0.05, 0.9279], ["F", "4a", 0.0087, 0.2146, 0.3703], ["F", "4a", 0.113, 0.4787, 0.8011], ["F", "4a", 0.1378, 0.2664, 0.6863], ["F", "4a", 0.2884, 0.4092, 0.4523], ["F", "4a", 0.3363, 0.1707, 0.7226]]}}, "measured": ["Measured at an unlisted temperature: a = 12.822 Å, b = 11.499 Å, c = 9.804 Å and β = 103.84° (Cockroft et al., Organic & biomolecular chemistry, 2007; COD 7151078). The relaxed volume is 9.1% smaller. In the measured cell, the relaxed fractional coordinates put the farthest atom 0.59 Å from its measured place."], "notes_on_the_results": {"notes": ["DFT reaches this structure both by itself and after a learned potential has taken the relaxation's first steps. No distortion of lower symmetry was looked for, except any that an order of spins or orbitals brings, so the crystal may be unstable against one.", "Its volume ends 9% smaller and its cell's b ends 6% shorter than in the measured structure from which it began. The calculation leaves out thermal and zero-point expansion.", "The strongest bonds, judged by their lengths, form separate C₁₅H₁₀ONF₅ groups, and the shortest contact between those is H–O at 1.92 Å. Between atoms other than H it is O–N at 2.93 Å.", "No moments survive from a start with parallel spins.", "The band gap is indirect, from the zone-boundary point k = (1, 0, 0) to Γ. The least direct gap lies at the zone-boundary point k = (1, 0, 0). Here k is in the reciprocal axes of the conventional cell."]}, "run_times": {"relaxation_and_ground_state": ["The learned potential PET-MAD, first guess at the structure, which DFT may not use (64 atoms): 30 s on 4 vCPUs (Intel Xeon).", "r²SCAN+rVV10 single point, 2 runs (64 atoms, 18 k-points, spin-polarised): 35 to 45 s each on 16 vCPUs (Intel Xeon).", "r²SCAN+rVV10 relaxation, 5 runs (64 atoms): from 17 s (18 k-points, 2 steps) to 79 s (18 k-points, 15 steps) on 16 vCPUs (Intel Xeon), summing to 3.6 min.", "r²SCAN+rVV10 single point with band energies, 2 runs (64 atoms, 18 k-points): 33 s (bands at 19 k-points) and 43 s (bands at 59 k-points) on 16 vCPUs (Intel Xeon).", "Together these used 1.7 vCPU-hours."]}}